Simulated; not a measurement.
{"formula": "NiRh2Te4", "space_group": "C2/m", "property": "magnetic ground state among collinear orders", "method": {"name": "r²SCAN", "program": "dft", "known_error": "On metals of V to Ni other than oxides and halides in our tests, it told rightly whether a magnet has a net moment or is an antiferromagnet in 82 of 96, made strong magnets' net moments 14% too large on average, and gave moments to 13 of 22 that have no magnetic order. Its competing phases and elements may have used any of our builds. Put on one zero, their energies agreed within 0.13 meV per atom in nine of ten, but about one magnetic run in fifty ended in another state."}, "notes": ["The moments are spins alone, and a site's is that within a sphere whose radius is about 0.4 of its atom's shortest bond.", "The values with spin–orbit coupling rest on a further run, with no atom moved and the spins started along c. All the others leave it out.", "Plain r²SCAN's moments in the antiferromagnetic metals that we tested were about right where the measured ones are large, but 1 to 2 μB too high where those are about 2 μB or less. Plain r²SCAN also gives moments, small or large, to many metals that have no magnetic order."], "caution": "Some of these results are doubtful; see the notes after them.", "structure": {"cell": {"a": 12.881, "b": 3.994, "c": 6.917, "beta": 121.46}, "sites": [["Ni", "2a", 0, 0, 0], ["Rh", "4i", 0.2571, 0, 0.2691], ["Te", "4i", 0.1229, 0, 0.4561], ["Te", "4i", 0.371, 0, 0.0323]], "relaxed_in": "r²SCAN", "starting_structure": "a calculated one from the Alexandria database"}, "values": {"magnetic_order": "antiferromagnetic", "kind_of_order_is_decided_in_this_method": true, "net_moment_μB_per_formula_unit": 0.0, "site_moments_μB": {"Ni": [0.54, -0.54]}, "with_spin_orbit": {"sizes_of_spin_moments_μB": {"Ni": 0.53}}, "without_it_on_the_same_k_points": {"sizes_of_spin_moments_μB": {"Ni": 0.54}}, "list_of_orders": [{"order": "the ground state's order (spins opposed in none of the Ni–Ni pairs at 3.99 Å, none at 6.74 Å, all at 6.84 Å and all at 6.92 Å)", "energy_meV_per_magnetic_atom": -8.3}, {"order": "spins opposed in none of the Ni–Ni pairs at 3.99 Å, all at 6.74 Å, all at 6.84 Å and none at 6.92 Å", "energy_meV_per_magnetic_atom": -7.3}, {"order": "spins opposed in all of the Ni–Ni pairs at 3.99 Å, half at 6.74 Å, half at 6.84 Å and none at 6.92 Å", "energy_meV_per_magnetic_atom": -1.9}, {"order": "parallel spins", "energy_meV_per_magnetic_atom": 0}]}, "ground_state": {"method": "r²SCAN", "program": "dft", "energy_above_hull_meV_per_atom": 55}, "notes_on_the_results": {"notes": ["By their coarse meshes of k-points, the list's energies can be several meV off.", "The crystal lies 55 meV per atom above another structure of this formula, one built by analogy with a form of NiRh₂S₄, in space group Fd-3m.", "Spins are parallel out to 6.74 Å, and opposed in all of the Ni–Ni pairs at 6.84 Å and in all at 6.92 Å. The spins form alternating (001) layers, 5.9 Å apart.", "This is the lowest state found from seven collinear starts. The list's distances and energies, per Ni, are from rougher runs with fewer k-points, on the structure relaxed from parallel spins. With the full k-points, and relaxed only where that promised a gain, this state lies 9.5 meV per Ni below parallel spins. Relaxing this order promised next to no gain, so its structure is the one to which the parallel start relaxed. The list leaves out further states, from +5.1 up."]}}